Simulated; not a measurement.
{"formula": "Ag2PbO2", "space_group": "C2/c", "property": "spin–orbit splittings at the band edges", "method": {"name": "r²SCAN with spin–orbit coupling", "program": "dft", "known_error": "In our tests on 11 semiconductors with no atom heavier than tellurium, r²SCAN's split-off energies were typically 5% under the measured ones (in Carrier and Wei, arXiv:cond-mat/0403409), while its gaps are usually too narrow, and its spin splittings have had only one test against measurement (Sakano et al., arXiv:1205.3005)."}, "notes": ["The bands, and so the gap, were made self-consistent with spin–orbit coupling, with no atom moved.", "The crystal has an inversion, which with time reversal keeps every level twofold, so no band's spins are split.", "Coordinates of k are in the reciprocal axes of the conventional cell.", "The remaining notes are on the crystal's structure and ground state.", "r²SCAN puts Cu's and Ag's filled d levels too high, so such a compound's gap is typically 0.8 to 1.5 eV too narrow, and can close."], "caution": "The crystal's structure or ground state is in some doubt; see the notes after the results.", "structure": {"cell": {"a": 9.174, "b": 8.901, "c": 6.084, "beta": 134.66}, "sites": [["Ag", "4a", 0, 0, 0], ["Ag", "4c", 0.25, 0.25, 0], ["Pb", "4e", 0, 0.3811, 0.25], ["O", "8f", 0.1915, 0.4451, 0.1209]], "relaxed_in": "r²SCAN", "starting_structure": "a measured one from the Crystallography Open Database"}, "values": {"r²SCAN_gap_without_the_coupling_eV": 1.58, "r²SCAN_gap_with_the_coupling_eV": 1.51, "valence_top_at": "near k = (0.55, 0.01, −0.14)", "conduction_bottom_at": "zone-boundary point k = (0, 1, 0)", "valence_spin_splitting_meV": 0, "valence_spin_splitting_coefficient_α_eV_Å": 0, "conduction_spin_splitting_meV": 0, "conduction_spin_splitting_coefficient_α_eV_Å": 0}, "ground_state": {"method": "r²SCAN", "program": "dft", "energy_above_hull_meV_per_atom": 0, "magnetic_order": "none"}, "notes_on_the_results": {"notes": ["Without the coupling, neither edge is a threefold level that lies clear of the other bands, so no split-off energy is given.", "The remaining notes are on the crystal's structure and ground state.", "Its cell's a ends 6% longer than in the measured structure from which it began, which is beyond the usual error."]}, "run_times": {"this_property": ["r²SCAN+SOC single point with band energies (10 atoms, 60 k-points, with a search for the band edges over many further k-points): 10 s on 16 vCPUs (AMD EPYC)."]}}